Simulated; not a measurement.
{"formula": "Cs4YNp3S8", "space_group": "R-3m", "property": "orbital make-up of the electronic states", "method": {"name": "r²SCAN+rVV10, with Löwdin's projections of the states", "program": "our DFT code", "known_error": "In our tests on 61 crystals, our DFT code and VASP agreed within 0.05 eV on a centre and 1 point on a share nine times in ten, but another choice of orbitals often changes a share by 10 to 60% of itself, and typically moves a centre by 0.1 eV, or by 0.3 for an early metal's d and 0.7 for a metal's p."}, "notes": ["Our DFT code projects the states on free atoms' orbitals, made orthogonal by Löwdin's method, and our own script averages over energy, so counts and shares are approximate.", "A shell's centre is the mean energy of the middle 80% of its filled states, over all its element's atoms, and its marks are the means around their 10% and 90% points. Its count includes its share of the bonds, so a formally empty shell has one too.", "Energies are from the valence-band top, and states are counted down to −12 eV, or −17 for Cs 5p, Y 4d, Np 6d and S 3p. A shell may have gaps between its marks, so its centre is a mean and needn't be a level. Weight in a distant band can pull a mark far out, and the centre too.", "In reality the 5f states of Np are much changed by spin–orbit coupling and by correlation, which are left out, so their figures are only a rough guide.", "The shares of the highest filled and the lowest empty state are means over any states that are degenerate with them. Those within 0.3 eV can differ, since a flatter band nearby can outweigh that state.", "The rest of the states lies in shells that aren't named, such as most elements' outer s, or in no orbital, as between the atoms. Most metals' empty p shells aren't projected on, so their neighbours' counts and shares take in part of that weight.", "The empty d shell of Cs isn't projected on, so the other atoms' shares take in part of that weight.", "The d shells of Y and Np are wide enough to take in part of the neighbours' states, so their weight in the filled states can be too high.", "These states are calculated without spin–orbit coupling, which would split Cs 5p.", "The remaining notes are on the crystal's structure and ground state.", "A partly filled 5f shell has several states in r²SCAN, and a calculation can end in one that is up to 0.1 eV per atom above the lowest, with another gap and another ranking of the magnetic orders.", "The ground state's moments on neptunium are the spins alone, without the orbital moments that spin–orbit coupling brings. The real moments on neptunium, and their order, may be quite different, or they may vanish.", "r²SCAN puts the filled 5f levels of neptunium too high and the empty ones too low, so the real gap may be much wider than r²SCAN's.", "The ground state's two gaps alone don't show whether spin–orbit coupling has inverted the bands.", "With spin–orbit coupling a gap in r²SCAN+rVV10 is usually too narrow, unless the bands are inverted, so it needn't be nearer the real one than the gap without.", "r²SCAN+rVV10 can choose the wrong magnetic order, or give one to a crystal that really has none."], "caution": "The crystal's structure or ground state is in some doubt; see the notes after the results.", "structure": {"cell": {"a": 8.313, "c": 24.036}, "sites": [["Cs", "3a", 0, 0, 0], ["Cs", "9e", 0.5, 0, 0], ["Y", "3b", 0, 0, 0.5], ["Np", "9d", 0.5, 0, 0.5], ["S", "6c", 0, 0, 0.2284], ["S", "18h", 0.1637, 0.8363, 0.5615]], "relaxed_in": "r²SCAN+rVV10", "starting_structure": "a calculated one from the Alexandria database"}, "values": {"filled_shells": {"Cs 5p": {"electrons_per_atom": 6.0, "centre_eV": -9.82, "lower_mark_eV": -10.4, "upper_mark_eV": -9.5}, "Y 4d": {"electrons_per_atom": 1.7, "centre_eV": null, "lower_mark_eV": null, "upper_mark_eV": -2.4}, "Np 6d": {"electrons_per_atom": 1.9, "centre_eV": null, "lower_mark_eV": null, "upper_mark_eV": -2.6}, "Np 5f": {"electrons_per_atom": 4.2, "centre_eV": -0.67, "lower_mark_eV": -2.2, "upper_mark_eV": -0.3}, "S 3p": {"electrons_per_atom": 4.8, "centre_eV": -3.25, "lower_mark_eV": -4.3, "upper_mark_eV": -2.4}}, "shares_within_0.3_eV_of_the_valence_band_top_percent": {"Np 5f": 80, "S 3p": 14, "Np 6d": 3, "Y 4d": 1, "the rest": 2}, "shares_within_0.3_eV_of_the_conduction_band_bottom_percent": {"Np 6d": 46, "Y 4d": 12, "S 3p": 7, "Np 5f": 5, "the rest": 31}, "shares_of_the_highest_filled_state_percent": {"Np 5f": 78, "S 3p": 21, "the rest": 1}, "shares_of_the_lowest_empty_state_percent": {"Np 6d": 52, "Y 4d": 10, "S 3p": 6, "the rest": 33}, "other_spins_edge_below_the_valence_band_top_eV": 2.18, "other_spins_edge_above_the_conduction_band_bottom_eV": 0.3, "top_and_bottom_have_opposite_spins": false}, "ground_state": {"method": "r²SCAN+rVV10", "program": "our DFT code", "energy_above_hull_meV_per_atom": 0, "magnetic_order": "ferromagnetic", "kind_of_order_is_decided_in_this_method": false}, "notes_on_the_results": {"notes": ["Part of Y 4d lies far down, among the s bands, which pull its lower mark down to −12.6 eV, and can pull its centre too, which comes out at −4.35 eV, so neither is given as a value.", "Part of Np 6d lies far down, among the s bands, which pull its lower mark down to −13.0 eV, and can pull its centre too, which comes out at −4.96 eV, so neither is given as a value.", "The highest energy at which Cs 5p holds most of the states is −9.41 eV, and the next band begins 4.45 eV above that.", "The remaining notes are on the crystal's structure and ground state.", "The magnetic order is undecided, since the lowest states are too close to rank with confidence.", "The gap depends on the order: in r²SCAN+rVV10 and on the same k-points, another state, with opposed spins and no net moment, has a gap that is 0.13 eV wider."]}, "run_times": {"this_property": ["Our DFT code, r²SCAN+rVV10 single point with density of states (16 atoms, 5×5×5 k-mesh, 8×8×8 k-mesh for the density of states, spin-polarised): 3.2 min on 16 vCPUs (Intel Xeon)."]}}